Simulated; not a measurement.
{"formula": "MoSeS", "space_group": "R3m", "property": "point defect", "of": {"defect": "N on Se's site"}, "method": {"name": "r²SCAN+rVV10 supercell at one k-point, searched from several starting structures in PBEsol, corrected for its size, and set against HSE06's band edges", "program": "VASP 6.6.1, with our DFT code for the band edges and the permittivity, and pydefect 0.10.1 for the correction", "known_error": "Twenty-four acceptors' levels were 0.26 eV from measured ones on average, and mostly too deep; formation energies were 0.5 eV off for Schottky and Frenkel pairs, nearly all in halides, and a like calculation of neutral oxygen vacancies was 0.8 eV off."}, "notes": ["Charges from +1 to −1 were calculated, in a supercell of 48 atoms whose images lie 9.8 Å apart. There, at one mean-value k-point, away from Γ, VASP relaxed six defect structures with PBEsol, and then, with r²SCAN+rVV10, the best at each charge that the defect held. A relaxation stops, often at its first step in the second functional, once it is predicted to gain under 4 meV more in the first or 8 meV in the second, and that gain is counted. One that runs out of steps may have up to 50 meV left. The size correction (after Kumagai and Oba) uses a static permittivity of 6.6 to 16.0 by axis.", "N₂ is taken as no richer than at 1000 K and 1 bar, and all else is at 0 K.", "Only the nearest neighbours are listed, so longer bonds may be left out."], "caution": "The crystal's structure or ground state is in some doubt; see the notes after the results.", "values": {"host_band_gap_eV": 1.38, "stable_charges": [0, -1], "transition_levels": [{"charges": "0/-1", "above_valence_band_eV": 0.08, "below_conduction_band_eV": 1.3, "kind": "shallow acceptor"}], "formation_energy_with_fermi_level_at_valence_band_top_eV": {"0": 1.48, "-1": 1.56}, "formation_energy_with_fermi_level_in_mid_gap_eV": 0.87, "growth_for_these_energies": {"favours_the_defect": "most", "chemical_potentials_from_elements_at_0_K_eV": {"N": -1.03, "Se": -1.02}, "in_equilibrium_with": ["the phases into which the crystal would decompose, in its place", "N₂ gas at 1000 K and 1 bar", "solid MoS₂ from the Materials Project", "solid Mo₅N₆ (structure by analogy)"]}}, "structure": {"cell": {"a": 3.241, "c": 19.07}, "sites": [["Mo", "3a", 0, 0, 0], ["Se", "3a", 0, 0, 0.2447], ["S", "3a", 0, 0, 0.4131]], "relaxed_in": "r²SCAN+rVV10", "starting_structure": "a calculated one from the Open Quantum Materials Database"}, "ground_state": {"method": "r²SCAN+rVV10", "program": "our DFT code", "energy_above_hull_meV_per_atom": 7, "magnetic_order": "none"}, "notes_on_the_results": {"notes": ["Aligned by the mean electrostatic potential, HSE06's valence-band top lies 0.24 eV below r²SCAN+rVV10's, and its conduction-band bottom 0.19 eV above r²SCAN+rVV10's, whose gap is 0.94 eV with the supercell's settings. Unless it is said below, a deep level stays put while those edges move, so its depth changes by that edge's shift.", "The level (0/−1) is shallow: no deeper state of its hole was found by a search that began in PBEsol, and a hydrogen-like model with a calculated band mass of 0.82 free-electron masses binds it by roughly 0.079 eV.", "At a charge of −1, it has 3 Mo at 2.01 Å, where Se had 3 Mo at 2.52 Å, and lies 0.7 Å off the site.", "These energies put the crystal 7 meV per atom above its competing phases of other formulas, which is within the functional's error, so it is taken as level with them, which narrows the chemical potentials' range or fixes them.", "The remaining notes are on the crystal's structure and ground state.", "At its size, the gap in r²SCAN+rVV10 is typically 20 to 40% too narrow, by our tests, and can be under half the real one."]}, "run_times": {"this_property": ["Our DFT code, r²SCAN single point, 2 runs (3 atoms): 3 s (196 k-points) and 4 s (722 k-points) on 4 vCPUs (AMD EPYC).", "Our DFT code, r²SCAN single point with band energies, 3 runs (3 atoms): from 4 s (196 k-points, bands at 37 k-points) to 6 s (432 k-points, bands at 4 k-points) on 4 vCPUs (AMD EPYC), summing to 16 s.", "Our DFT code, HSE06 single point with band energies (3 atoms, 432 k-points, bands at 3 k-points): 39 s on 16 vCPUs (AMD EPYC).", "Our DFT code, r²SCAN DFPT Γ-point phonons, permittivity and Born charges with their ground state (3 atoms, 338 k-points, further k-points of its own for the field's response): 28 s on 4 vCPUs (AMD EPYC).", "pydefect, finite-size charge corrections, 6 runs: 2 to 3 s each on 4 vCPUs (AMD EPYC), summing to 14 s.", "Its runs, timed or not, include those on the perfect crystal, and any on an element, but not those behind its hull of competing phases."]}}